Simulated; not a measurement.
{"formula": "NaCaYH6", "space_group": "P-6", "property": "refractive index and optical absorption", "method": {"name": "r²SCAN by independent particles, moved to HSE06's gap, without excitons, local fields, phonons or spin–orbit coupling", "program": "dft", "known_error": "In our tests on 54 crystals with direct gaps over 1.2 eV, it missed the refractive index measured below the gap by 3% on average, while Abbe numbers were about a quarter too high, and absorption near the edge was often only half the measured."}, "notes": ["The remaining notes are on the crystal's structure and ground state.", "The gap in r²SCAN is typically 20 to 30% too narrow, by our tests."], "values": {"refractive_index_at_long_wavelengths": 1.97, "electronic_permittivity": 3.88, "refractive_index_at_589_nm": 2.04, "birefringence_at_long_wavelengths": 0.01, "birefringence_at_589_nm": 0.003, "abbe_number": 19, "onset_of_direct_absorption_at_1_per_μm_eV": 4.67, "onset_above_band_gap_eV": 0.49, "onset_of_direct_absorption_at_10_per_μm_eV": 4.72, "direct_absorption_at_589_nm_per_μm": 0, "efficiency_of_an_ideal_solar_cell_0.5_μm_thick_by_direct_absorption_percent": 0.0}, "structure": {"cell": {"a": 5.812, "c": 3.482}, "sites": [["Na", "1a", 0, 0, 0], ["Ca", "1c", "1/3", "2/3", 0], ["Y", "1f", "2/3", "1/3", 0.5], ["H", "3j", 0.4246, 0.0983, 0], ["H", "3k", 0.0685, 0.6979, 0.5]], "relaxed_in": "r²SCAN", "starting_structure": "a calculated one, made by putting other elements into a structure from the Materials Project or the Crystallography Open Database and relaxing it with the learned potential PET-OMat"}, "ground_state": {"method": "r²SCAN", "program": "dft", "energy_above_hull_meV_per_atom": 0, "magnetic_order": "none"}, "notes_on_the_results": {"notes": ["Every transition is moved up by 0.62 eV, which makes the least direct gap 4.67 eV, as in HSE06. The band gap in HSE06 is 4.18 eV, and without phonons nothing is absorbed between the two.", "The transition across r²SCAN's least direct gap, at M, is allowed: its Kane energy 2|p|²/m is 2.72 eV, as a mean over polarisations (4.1 across c and 0.00 along c).", "The polarisations' onsets lie close together: their spread, from where one reaches 1 per μm to where all do, is 0.07 eV.", "Up to 12 eV, the mean ε₂, smoothed by 0.1 eV, has peaks of 5.8 at 5.5 eV, 5.6 at 6.6 eV and 3.9 at 9.6 eV.", "The onsets share the error of HSE06's gap. In our tests on crystals other than halides to which it gave 4 to 6 eV, HSE06 missed 14 measured band gaps by 0.4 eV on average, nearly always too narrow, and 28 edges of absorption by as much, either way.", "The remaining notes are on the crystal's structure and ground state.", "The crystal's relaxation began in space group P3 with 9 atoms in the primitive cell, and ended within 0.03 Å of the higher symmetry of space group P-6."]}, "run_times": {"this_property": ["HSE06 single point with band energies (9 atoms, 48 k-points, bands at 5 k-points): 8 s on 16 vCPUs (Intel Xeon).", "r²SCAN single point with independent-particle optics (9 atoms, 162 k-points, 53 bands, k·p interpolation between the k-points): 21 s on 4 vCPUs (Intel Xeon).", "r²SCAN single point with independent-particle optics (9 atoms, 162 k-points, 1 k-point for the optics, 25 empty bands): 8 s on 4 vCPUs (Intel Xeon).", "Together these used 4.1 vCPU-minutes."]}}